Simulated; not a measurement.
{"formula": "GeAsP", "space_group": "P1", "property": "electric field gradients and quadrupole couplings", "method": {"name": "r²SCAN+rVV10", "program": "dft", "known_error": "In our tests on 74 crystals, 83 quadrupole couplings of various elements lay typically 10% from the measured ones, and within 25% four times in five, though small ones can be far off."}, "notes": ["The gradients are for atoms at rest. Vzz is the tensor's principal value of largest size. A coupling is the size of eQVzz/h, for the isotope's tabulated quadrupole moment Q (Stone, IAEA, INDC(NDS)-0833, 2021). A site's number counts its element's sites in the structure's order."], "caution": "Some of these results are doubtful; see the notes after them.", "values": {"sites": {"Ge1": {"Vzz_1e21_V_per_m2": -7.62, "asymmetry": 0.12, "isotope": "73Ge", "quadrupole_coupling_size_MHz": 36.1, "highest_NQR_line_MHz": 6.01}, "Ge2": {"Vzz_1e21_V_per_m2": -9.76, "asymmetry": 0.99, "isotope": "73Ge", "quadrupole_coupling_size_MHz": 46.3, "highest_NQR_line_MHz": 7.06}, "As1": {"Vzz_1e21_V_per_m2": 19.3, "asymmetry": 0.81, "Vzz_axis": "towards a neighbouring P", "isotope": "75As", "quadrupole_coupling_size_MHz": 145, "highest_NQR_line_MHz": 80.0}, "As2": {"Vzz_1e21_V_per_m2": -17.8, "asymmetry": 0.81, "Vzz_axis": "at 74° to its shortest bond (to P)", "isotope": "75As", "quadrupole_coupling_size_MHz": 133, "highest_NQR_line_MHz": 73.7}, "P1": {"Vzz_1e21_V_per_m2": -8.59, "asymmetry": 0.51}, "P2": {"Vzz_1e21_V_per_m2": -4.46, "asymmetry": 0.34}}}, "structure": {"cell": {"a": 4.988, "b": 5.075, "c": 5.307, "alpha": 89.93, "beta": 89.45, "gamma": 88.81}, "sites": [["Ge", "1a", 0, 0, 0], ["Ge", "1a", 0.3183, 0.1798, 0.3032], ["As", "1a", 0.6552, 0.8126, 0.2636], ["As", "1a", 0.8313, 0.3455, 0.7087], ["P", "1a", 0.1704, 0.6616, 0.738], ["P", "1a", 0.4837, 0.4955, 0.9947]], "relaxed_in": "r²SCAN+rVV10", "starting_structure": "a calculated one from the Alexandria database"}, "ground_state": {"method": "r²SCAN+rVV10", "program": "dft", "energy_above_hull_meV_per_atom": 108, "magnetic_order": "none"}, "notes_on_the_results": {"notes": ["By Löwdin's projections, As1's p orbital along the axis of Vzz holds 0.90 electrons, and the two across it 1.22 each on average; As2's p orbital along the axis of Vzz holds 1.27 electrons, and the two across it 0.96 each on average. These counts move charge from anions to cations, so they compare only between sites with like neighbours, and to about 0.03 electron. In our tests such counts followed large changes of a gradient, but not always those of about 10%.", "Where the asymmetry is near 1, Vzz's sign and axis say little.", "The remaining notes are on the crystal's structure and ground state.", "In r²SCAN+rVV10, a gap as narrow as this crystal's is often half the real one, or less."]}, "run_times": {"this_property": ["r²SCAN+rVV10 single point with electric field gradients (6 atoms, 288 k-points): 6 s on 16 vCPUs (AMD EPYC).", "r²SCAN+rVV10 single point (6 atoms, 288 k-points): 15 s on 16 vCPUs (Intel Xeon).", "Together these used 5.6 vCPU-minutes."]}}